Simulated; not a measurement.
{"formula": "BaSrReN3", "space_group": "P6_3/mmc", "property": "electric field gradients and quadrupole couplings", "method": {"name": "r²SCAN", "program": "dft", "known_error": "In our tests on 74 crystals, 83 quadrupole couplings of various elements lay typically 10% from the measured ones, and within 25% four times in five, though small ones can be far off."}, "notes": ["The gradients are for atoms at rest. Vzz is the tensor's principal value of largest size. A coupling is the size of eQVzz/h, for the isotope's tabulated quadrupole moment Q (Stone, IAEA, INDC(NDS)-0833, 2021). The gradients are calculated with harder PAW data than usual, which can change the gradients at elements other than Re by about a tenth.", "Spin–orbit coupling is left out, which can move the gradients at and beside Re. In our tests it moved some heavy elements' by next to nothing, and Bi's in Bi₂Se₃ by over half.", "The remaining notes are on the crystal's structure and ground state.", "The gap in r²SCAN is typically 20 to 30% too narrow, by our tests."], "values": {"sites": {"Ba": {"Vzz_1e21_V_per_m2": 4.32, "asymmetry": 0.0, "isotope": "137Ba", "quadrupole_coupling_size_MHz": 24.6, "highest_NQR_line_MHz": 12.3}, "Sr": {"Vzz_1e21_V_per_m2": -9.88, "asymmetry": 0.0, "isotope": "87Sr", "quadrupole_coupling_size_MHz": 72.8, "highest_NQR_line_MHz": 12.1}, "Re": {"Vzz_1e21_V_per_m2": 77.6, "asymmetry": 0.0, "Vzz_axis": "along c", "isotope": "187Re", "quadrupole_coupling_size_MHz": 3638, "highest_NQR_line_MHz": 1092}, "N": {"Vzz_1e21_V_per_m2": 6.93, "asymmetry": 0.49, "isotope": "14N", "quadrupole_coupling_size_MHz": 3.43, "highest_NQR_line_MHz": 2.99}}}, "structure": {"cell": {"a": 6.351, "c": 7.147}, "sites": [["Ba", "2c", "1/3", "2/3", 0.25], ["Sr", "2a", 0, 0, 0], ["Re", "2d", "1/3", "2/3", 0.75], ["N", "6h", 0.8289, 0.6578, 0.25]], "relaxed_in": "r²SCAN", "starting_structure": "a calculated one from the Alexandria database"}, "ground_state": {"method": "r²SCAN", "program": "dft", "energy_above_hull_meV_per_atom": 0, "magnetic_order": "none"}, "notes_on_the_results": {"notes": ["By Löwdin's projections, Re's d orbitals hold 5.24 electrons, and dxy + dx²−y² − (dxz + dyz)/2 − dz² is −0.36, with z along the axis of Vzz. These counts move charge from anions to cations, so they compare only between sites with like neighbours, and to about 0.03 electron. A positive imbalance makes Vzz more positive, but uneven p orbitals, which aren't counted, often outweigh it."]}, "run_times": {"this_property": ["r²SCAN single point with electric field gradients (12 atoms, 6×6×6 k-mesh, 800 eV cutoff): 49 s on 4 vCPUs (Intel Xeon).", "r²SCAN single point (12 atoms, 6×6×6 k-mesh): 10 s on 4 vCPUs (Intel Xeon).", "Together these used 3.9 vCPU-minutes."]}}